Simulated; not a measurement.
{"series": "Ions by the loss of L from Rh(CO)L (L neutral), in the gas", "what_changes": "the ligand L", "about": "These values are gathered from the members' own records, and the series may have further members that aren't given here. A pair of members is compared in the methods that have both. The methods disagree on it if two put it in opposite orders, each by more than any stated margin, and it's otherwise too close to tell if one is within that margin. Signs are counted likewise. A percentage is null where the mean size is within the margin. Agreement between methods doesn't show that they're right.", "quantities": [{"quantity": "the threshold at 0 K of dissociative ionisation, in eV", "methods_and_checks": ["A threshold is the least energy that an electron has to bring for the parts at rest, with no barrier or resonance calculated, and a negative one means that the step gives out energy. Single points in PySCF, in a triple-zeta basis with diffuse functions (quadruple zeta for CCSD(T)), on ωB97X-D3(BJ) structures, with a shared spin–orbit shift and, unless the value is vertical, zero-point energy. A member may never have been made. Each ion has the lowest form that any start reached. Other isomers weren't searched for, and may lie lower. The check that follows covers only the members that are marked as within it. On 16 measured thresholds of dissociative ionisation (of halomethanes, three hydrides and three carbonyls), ωB97M-V is off by a mean of 0.25 eV (2.1%), which passes the limit of 3% that was set beforehand, as do its trends."], "members": [{"member": "e⁻ + Rh(C2H4)(CO) → Rh(CO)⁺ + C2H4 + 2 e⁻ (L = C2H4, ethylene)", "note": "CCSD(T) is unsure, since its triples move it by 0.61 eV for this value.", "ωB97M-V": 8.9, "PBE0-D3(BJ)": 9.26, "r²SCAN-D4": 9.56, "B2GP-PLYP-D3(BJ)": 9.36, "CCSD(T)": 9.21}, {"member": "e⁻ + Rh(CO)2 → Rh(CO)⁺ + CO + 2 e⁻ (L = CO, carbonyl)", "note": "ωB97M-V is 0.42 eV from CCSD(T) for this value, so the main value is unsure. CCSD(T) is unsure, since its triples move it by 0.74 eV for this value.", "ωB97M-V": 8.92, "PBE0-D3(BJ)": 9.45, "r²SCAN-D4": 9.87, "B2GP-PLYP-D3(BJ)": 9.58, "CCSD(T)": 9.34}, {"member": "e⁻ + Rh(CO)(NO) → Rh(CO)⁺ + NO + 2 e⁻ (L = NO, nitrosyl)", "note": "ωB97M-V is 0.93 eV from CCSD(T) for this value, so the main value is unsure. CCSD(T) is unsure, since its triples move it by 1.27 eV for this value.", "ωB97M-V": 9.44, "PBE0-D3(BJ)": 10.09, "r²SCAN-D4": 10.85, "B2GP-PLYP-D3(BJ)": 10.76, "CCSD(T)": 10.37}, {"member": "e⁻ + Rh(CO)(N2) → Rh(CO)⁺ + N2 + 2 e⁻ (L = N2, dinitrogen)", "ωB97M-V": 8.4, "PBE0-D3(BJ)": 8.67, "r²SCAN-D4": 8.95, "B2GP-PLYP-D3(BJ)": 8.88, "CCSD(T)": 8.7}, {"member": "e⁻ + Rh(CO)(CNMe) → Rh(CO)⁺ + CNMe + 2 e⁻ (L = CNMe, methyl isocyanide)", "note": "ωB97M-V is 0.37 eV from CCSD(T) for this value, so the main value is unsure.", "ωB97M-V": 9.34, "PBE0-D3(BJ)": 9.67, "r²SCAN-D4": 9.92, "B2GP-PLYP-D3(BJ)": 9.89, "CCSD(T)": 9.71}, {"member": "e⁻ + Rh(CO)(PF3) → Rh(CO)⁺ + PF3 + 2 e⁻ (L = PF3, trifluorophosphine)", "note": "ωB97M-V is 0.42 eV from CCSD(T) for this value, so the main value is unsure. CCSD(T) is unsure, since its triples move it by 0.66 eV for this value.", "ωB97M-V": 9.01, "PBE0-D3(BJ)": 9.41, "r²SCAN-D4": 9.78, "B2GP-PLYP-D3(BJ)": 9.61, "CCSD(T)": 9.44}, {"member": "e⁻ + Rh(CO)(PH3) → Rh(CO)⁺ + PH3 + 2 e⁻ (L = PH3, phosphine)", "ωB97M-V": 9.01, "PBE0-D3(BJ)": 9.25, "r²SCAN-D4": 9.45, "B2GP-PLYP-D3(BJ)": 9.5, "CCSD(T)": 9.32}, {"member": "e⁻ + Rh(CO)(PMe3) → Rh(CO)⁺ + PMe3 + 2 e⁻ (L = PMe3, trimethylphosphine)", "note": "ωB97M-V is 0.38 eV from CCSD(T) for this value, so the main value is unsure.", "ωB97M-V": 9.39, "PBE0-D3(BJ)": 9.66, "r²SCAN-D4": 9.86, "B2GP-PLYP-D3(BJ)": 9.96, "CCSD(T)": 9.77}, {"member": "e⁻ + Rh(CO)(NH3) → Rh(CO)⁺ + NH3 + 2 e⁻ (L = NH3, ammine)", "note": "ωB97M-V is 0.36 eV from CCSD(T) for this value, so the main value is unsure.", "ωB97M-V": 8.93, "PBE0-D3(BJ)": 9.14, "r²SCAN-D4": 9.37, "B2GP-PLYP-D3(BJ)": 9.41, "CCSD(T)": 9.29}], "agreement": {"margin": 0.05, "all methods": {"on_each_member's_sign": {"agree": 9, "disagree": 0}, "on_each_pair's_order": {"agree": 24, "disagree": 5, "too_close_to_tell": 7}}, "PBE0-D3(BJ) against ωB97M-V": {"on_each_member's_sign": {"agree": 9, "disagree": 0}, "on_each_pair's_order": {"agree": 27, "disagree": 1, "too_close_to_tell": 8}, "mean_difference": 0.362, "mean_absolute_difference_as_percent_of_the_mean_size": 4.0, "mean_absolute_difference_in_changes_between_members_as_percent_of_their_mean_size": 45.5}, "r²SCAN-D4 against ωB97M-V": {"on_each_member's_sign": {"agree": 9, "disagree": 0}, "on_each_pair's_order": {"agree": 25, "disagree": 3, "too_close_to_tell": 8}, "mean_difference": 0.697, "mean_absolute_difference_as_percent_of_the_mean_size": 7.7, "mean_absolute_difference_in_changes_between_members_as_percent_of_their_mean_size": 93.4}, "B2GP-PLYP-D3(BJ) against ωB97M-V": {"on_each_member's_sign": {"agree": 9, "disagree": 0}, "on_each_pair's_order": {"agree": 28, "disagree": 1, "too_close_to_tell": 7}, "mean_difference": 0.623, "mean_absolute_difference_as_percent_of_the_mean_size": 6.9, "mean_absolute_difference_in_changes_between_members_as_percent_of_their_mean_size": 65.6}, "CCSD(T) against ωB97M-V": {"on_each_member's_sign": {"agree": 9, "disagree": 0}, "on_each_pair's_order": {"agree": 28, "disagree": 0, "too_close_to_tell": 8}, "mean_difference": 0.423, "mean_absolute_difference_as_percent_of_the_mean_size": 4.7, "mean_absolute_difference_in_changes_between_members_as_percent_of_their_mean_size": 47.6}}}, {"quantity": "the threshold at 0 K of dissociative attachment, with the electron on what remains, in eV", "methods_and_checks": ["A threshold is the least energy that an electron has to bring for the parts at rest, with no barrier or resonance calculated, and a negative one means that the step gives out energy. Single points in PySCF, in a triple-zeta basis with diffuse functions (quadruple zeta for CCSD(T)), on ωB97X-D3(BJ) structures, with a shared spin–orbit shift and, unless the value is vertical, zero-point energy. A member may never have been made. Each ion has the lowest form that any start reached. Other isomers weren't searched for, and may lie lower. Thresholds of attachment aren't checked against measurements."], "members": [{"member": "e⁻ + Rh(C2H4)(CO) → Rh(CO)⁻ + C2H4 (L = C2H4, ethylene)", "note": "ωB97M-V is 0.48 eV from CCSD(T) for this value, so the main value is unsure.", "ωB97M-V": 0.36, "PBE0-D3(BJ)": 0.3, "r²SCAN-D4": 0.21, "B2GP-PLYP-D3(BJ)": -0.2, "CCSD(T)": -0.11}, {"member": "e⁻ + Rh(CO)2 → Rh(CO)⁻ + CO (L = CO, carbonyl)", "note": "ωB97M-V is 0.37 eV from CCSD(T) for this value, so the main value is unsure.", "ωB97M-V": 0.38, "PBE0-D3(BJ)": 0.49, "r²SCAN-D4": 0.51, "B2GP-PLYP-D3(BJ)": 0.02, "CCSD(T)": 0.02}, {"member": "e⁻ + Rh(CO)(NO) → Rh(CO)⁻ + NO (L = NO, nitrosyl)", "ωB97M-V": 0.91, "PBE0-D3(BJ)": 1.12, "r²SCAN-D4": 1.49, "B2GP-PLYP-D3(BJ)": 1.2, "CCSD(T)": 1.05}, {"member": "e⁻ + Rh(CO)(N2) → Rh(CO)⁻ + N2 (L = N2, dinitrogen)", "note": "ωB97M-V is 0.49 eV from CCSD(T) for this value, so the main value is unsure.", "ωB97M-V": -0.14, "PBE0-D3(BJ)": -0.3, "r²SCAN-D4": -0.41, "B2GP-PLYP-D3(BJ)": -0.68, "CCSD(T)": -0.63}, {"member": "e⁻ + Rh(CO)(CNMe) → Rh(CO)⁻ + CNMe (L = CNMe, methyl isocyanide)", "note": "ωB97M-V is 0.42 eV from CCSD(T) for this value, so the main value is unsure.", "ωB97M-V": 0.81, "PBE0-D3(BJ)": 0.7, "r²SCAN-D4": 0.57, "B2GP-PLYP-D3(BJ)": 0.34, "CCSD(T)": 0.39}, {"member": "e⁻ + Rh(CO)(PF3) → Rh(CO)⁻ + PF3 (L = PF3, trifluorophosphine)", "note": "ωB97M-V is 0.37 eV from CCSD(T) for this value, so the main value is unsure.", "ωB97M-V": 0.48, "PBE0-D3(BJ)": 0.44, "r²SCAN-D4": 0.42, "B2GP-PLYP-D3(BJ)": 0.05, "CCSD(T)": 0.11}, {"member": "e⁻ + Rh(CO)(PH3) → Rh(CO)⁻ + PH3 (L = PH3, phosphine)", "note": "ωB97M-V is 0.48 eV from CCSD(T) for this value, so the main value is unsure.", "ωB97M-V": 0.47, "PBE0-D3(BJ)": 0.29, "r²SCAN-D4": 0.1, "B2GP-PLYP-D3(BJ)": -0.05, "CCSD(T)": 0.0}, {"member": "e⁻ + Rh(CO)(PMe3) → Rh(CO)⁻ + PMe3 (L = PMe3, trimethylphosphine)", "note": "ωB97M-V is 0.41 eV from CCSD(T) for this value, so the main value is unsure.", "ωB97M-V": 0.85, "PBE0-D3(BJ)": 0.69, "r²SCAN-D4": 0.51, "B2GP-PLYP-D3(BJ)": 0.4, "CCSD(T)": 0.44}, {"member": "e⁻ + Rh(CO)(NH3) → Rh(CO)⁻ + NH3 (L = NH3, ammine)", "note": "ωB97M-V is 0.43 eV from CCSD(T) for this value, so the main value is unsure.", "ωB97M-V": 0.4, "PBE0-D3(BJ)": 0.17, "r²SCAN-D4": 0.01, "B2GP-PLYP-D3(BJ)": -0.15, "CCSD(T)": -0.03}], "agreement": {"margin": 0.05, "all methods": {"on_each_member's_sign": {"agree": 4, "disagree": 2, "too_close_to_tell": 3}, "on_each_pair's_order": {"agree": 26, "disagree": 5, "too_close_to_tell": 5}}, "PBE0-D3(BJ) against ωB97M-V": {"on_each_member's_sign": {"agree": 9, "disagree": 0}, "on_each_pair's_order": {"agree": 28, "disagree": 1, "too_close_to_tell": 7}, "mean_difference": -0.0689, "mean_absolute_difference_as_percent_of_the_mean_size": 26.3, "mean_absolute_difference_in_changes_between_members_as_percent_of_their_mean_size": 44.9}, "r²SCAN-D4 against ωB97M-V": {"on_each_member's_sign": {"agree": 8, "disagree": 0, "too_close_to_tell": 1}, "on_each_pair's_order": {"agree": 27, "disagree": 3, "too_close_to_tell": 6}, "mean_difference": -0.123, "mean_absolute_difference_as_percent_of_the_mean_size": 52.7, "mean_absolute_difference_in_changes_between_members_as_percent_of_their_mean_size": 91.7}, "B2GP-PLYP-D3(BJ) against ωB97M-V": {"on_each_member's_sign": {"agree": 4, "disagree": 2, "too_close_to_tell": 3}, "on_each_pair's_order": {"agree": 29, "disagree": 1, "too_close_to_tell": 6}, "mean_difference": -0.399, "mean_absolute_difference_as_percent_of_the_mean_size": 86.9, "mean_absolute_difference_in_changes_between_members_as_percent_of_their_mean_size": 64.4}, "CCSD(T) against ωB97M-V": {"on_each_member's_sign": {"agree": 5, "disagree": 1, "too_close_to_tell": 3}, "on_each_pair's_order": {"agree": 29, "disagree": 0, "too_close_to_tell": 7}, "mean_difference": -0.364, "mean_absolute_difference_as_percent_of_the_mean_size": 74.2, "mean_absolute_difference_in_changes_between_members_as_percent_of_their_mean_size": 46.4}}}, {"quantity": "the threshold at 0 K of dissociative attachment, with the electron on what is lost, in eV", "methods_and_checks": ["A threshold is the least energy that an electron has to bring for the parts at rest, with no barrier or resonance calculated, and a negative one means that the step gives out energy. Single points in PySCF, in a triple-zeta basis with diffuse functions (quadruple zeta for CCSD(T)), on ωB97X-D3(BJ) structures, with a shared spin–orbit shift and, unless the value is vertical, zero-point energy. A member may never have been made. Each ion has the lowest form that any start reached. Other isomers weren't searched for, and may lie lower. Thresholds of attachment aren't checked against measurements."], "members": [{"member": "e⁻ + Rh(CO)(NO) → Rh(CO) + NO⁻ (L = NO, nitrosyl)", "note": "ωB97M-V is 0.85 eV from CCSD(T) for this value, so the main value is unsure. CCSD(T) is unsure, since its triples move it by 0.82 eV for this value.", "ωB97M-V": 1.65, "PBE0-D3(BJ)": 2.1, "r²SCAN-D4": 2.61, "B2GP-PLYP-D3(BJ)": 2.72, "CCSD(T)": 2.5}, {"member": "e⁻ + Rh(CO)(CNMe) → Rh(CO) + CNMe⁻ (as loosely held pieces) (L = CNMe, methyl isocyanide)", "note": "CNMe⁻ has 1 stretched or broken N–C bond (3.40 Å). Without the long bond, its pieces are CN (Hirshfeld charge -0.92) and CH3 (Hirshfeld charge -0.08). So this value isn't comparable with an intact ion's.", "ωB97M-V": 1.89, "PBE0-D3(BJ)": 2.19, "r²SCAN-D4": 2.07, "B2GP-PLYP-D3(BJ)": 2.09, "CCSD(T)": 2.01}, {"member": "e⁻ + Rh(CO)(PF3) → Rh(CO) + PF3⁻ (L = PF3, trifluorophosphine)", "ωB97M-V": 1.69, "PBE0-D3(BJ)": 1.82, "r²SCAN-D4": 2.0, "B2GP-PLYP-D3(BJ)": 1.98, "CCSD(T)": 2.02}], "agreement": {"margin": 0.05, "all methods": {"on_each_member's_sign": {"agree": 3, "disagree": 0}, "on_each_pair's_order": {"agree": 0, "disagree": 1, "too_close_to_tell": 2}}, "PBE0-D3(BJ) against ωB97M-V": {"on_each_member's_sign": {"agree": 3, "disagree": 0}, "on_each_pair's_order": {"agree": 2, "disagree": 0, "too_close_to_tell": 1}, "mean_difference": 0.293, "mean_absolute_difference_as_percent_of_the_mean_size": 16.8, "mean_absolute_difference_in_changes_between_members_as_percent_of_their_mean_size": 133.3}, "r²SCAN-D4 against ωB97M-V": {"on_each_member's_sign": {"agree": 3, "disagree": 0}, "on_each_pair's_order": {"agree": 1, "disagree": 1, "too_close_to_tell": 1}, "mean_difference": 0.483, "mean_absolute_difference_as_percent_of_the_mean_size": 27.7, "mean_absolute_difference_in_changes_between_members_as_percent_of_their_mean_size": 325.0}, "B2GP-PLYP-D3(BJ) against ωB97M-V": {"on_each_member's_sign": {"agree": 3, "disagree": 0}, "on_each_pair's_order": {"agree": 1, "disagree": 1, "too_close_to_tell": 1}, "mean_difference": 0.52, "mean_absolute_difference_as_percent_of_the_mean_size": 29.8, "mean_absolute_difference_in_changes_between_members_as_percent_of_their_mean_size": 362.5}, "CCSD(T) against ωB97M-V": {"on_each_member's_sign": {"agree": 3, "disagree": 0}, "on_each_pair's_order": {"agree": 0, "disagree": 1, "too_close_to_tell": 2}, "mean_difference": 0.433, "mean_absolute_difference_as_percent_of_the_mean_size": 24.9, "mean_absolute_difference_in_changes_between_members_as_percent_of_their_mean_size": 304.2}}}]}